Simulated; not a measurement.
{"formula": "SrZn4", "space_group": "Cmcm", "property": "Bader charges", "method": {"name": "r²SCAN, with Bader's analysis of the density", "program": "our DFT code", "known_error": "In our tests on over 100 crystals, our DFT code's and VASP's mean charges of an element differed by 0.01 e in the median, and by about 0.3 e at most, in perchlorates, where our DFT code's match a calculation with all the electrons."}, "notes": ["Sites are numbered by element in the order of the structure's list, and are given only where an element's atoms differ by 0.05 e or more.", "A Bader charge is not an oxidation state: in a salt it's usually smaller, and in an alloy it also counts how the atoms share the space.", "Our own script averages the atoms' charges, and gives any maximum of the density on a bond between two like atoms of a non-metal or metalloid to those atoms.", "Electrons between the atoms, as in an electride, count as an atom's unless the density has a maximum there."], "values": {"mean_charges_e": {"Sr": 1.38, "Zn": -0.34}, "charges_of_unlike_sites_e": {"Zn1": -0.46, "Zn2": -0.38, "Zn3": -0.27}, "mean_basin_volumes_Å3": {"Sr": 19.3, "Zn": 20.2}}, "structure": {"cell": {"a": 6.24, "b": 10.425, "c": 6.161}, "sites": [["Sr", "4c", 0, 0.2394, 0.25], ["Zn", "4c", 0, 0.643, 0.25], ["Zn", "4c", 0, 0.8907, 0.25], ["Zn", "8e", 0.278, 0, 0]], "relaxed_in": "r²SCAN", "starting_structure": "a calculated one, made by putting other elements into a structure from the Materials Project or the Crystallography Open Database and relaxing it with the learned potential PET-OMat"}, "ground_state": {"method": "r²SCAN", "program": "our DFT code", "energy_above_hull_meV_per_atom": 17, "magnetic_order": "none"}, "run_times": {"this_property": ["Our DFT code, r²SCAN single point with Bader charges (10 atoms, 448 k-points): 29 s on 4 vCPUs (AMD EPYC)."]}}